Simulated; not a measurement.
{"material": "Hf0.5Zr0.5O2 with Sc on 12.5% of the cation sites and compensating vacancies on 3.12% of the O sites, as a (001) film at -2% biaxial strain", "wanted": "its permittivity, stiffness and piezoelectric constants", "series": ["Hf0.5Zr0.5O2 with 2n Sc on cation sites and n anion vacancies, in a cell of 32 formula units, as a (001) film at -2% strain: the number n changes", "Hf0.5Zr0.5O2 with 4 X on cation sites and 2 anion vacancies, in a cell of 32 formula units, as a (001) film at -2% strain: the element X changes", "Hf0.5Zr0.5O2 with 4 Sc on cation sites and 2 anion vacancies, in a cell of 32 formula units, as a (001) film: the strain changes", "Fluorite oxides with 4 Sc on cation sites and 2 anion vacancies, in a cell of 32 formula units, as a (001) film at -2% strain: the host changes"], "method": "Plane-wave PAW DFT in our DFT code, at 0 K, in a neutral periodic cell of 32 formula units, Hf14Zr14Sc4O62, with a smooth cutoff centred at 570 eV (510 in HSE06). Structures were searched with the learned potential PET-MAD, and relaxed on the forces of r²SCAN+rVV10. The cations are in one fixed quasi-random arrangement. Vacancies and guest anions are on the lowest sites that a search of each stress-free phase found. The search for the tetragonal phase leans against forms in which Hf and Zr lose their eighth bond, so such a form can lie lower. The film is a bulk cell with no surfaces, whose plane is held at this strain from the same composition's stress-free polar phase (positive is tensile). It can stretch and shear out of that plane. The other phases are clamped to that plane, each in the lowest of the orientations that fit it best. One that wasn't found may last in an orientation that fits less well. Values in r²SCAN, PBEsol and LDA are each relaxed again in that functional, on its own lattice. Gaps are between the last filled and the first empty level on four k-points that include Γ, after a search for lower electronic states, and HSE06's are on the r²SCAN+rVV10 structures. Optical permittivities and Born charges are by perturbation theory, on k-points that our DFT code refines. The ions' harmonic response, the stiffness and the Berry phases are by finite differences on the k-point (¼, ¼, ¼).", "definitions": "Permittivities are relative and at fixed strain, stiffnesses are at fixed field, and piezoelectric constants are the proper ones. All are those of one domain, with no part from moving walls, hopping defects or a change of phase. Axes 1, 2 and 3 are x, y and z, which lie along or near each cell's a, b and c. In the polar phase a is the long axis, and c points along the polarisation as counted from the fluorite structure. The tetragonal phase has a cell like the fluorite's, and its fourfold axis is that of its largest shift, which is usually a. d33f is along the normal of the film, with the plane across it clamped. A mean is a third of the trace. Stiffnesses are the slopes of the stress in the strained state, and C13 is that of σ3. The effective polar frequency is that at which one vibration with all the Born charges' strength would give the ions' part of the permittivity. The shifts are means along axis 3, for a field or a strain along it, and linearity is tested only there. Coordinations are Hoppe's effective ones.", "known_errors": ["Mean errors of r²SCAN+rVV10 against measurements at room temperature, with marks that were set beforehand: monoclinic and polar fluorites' static permittivity, 17% on 4 values (mark 25%); bulk yttria-stabilised zirconia's static permittivity, 21% on 4 values (mark 20%) and 44% on 1 change with doping, which misses; doped tetragonal and cubic films' static permittivity, 41% on 6 values (mark 25%), which misses; yttria-stabilised zirconia's optical permittivity, 9% on 1 value (mark 10%).", "For HfO2 and its alloys alone, the sizes were off by these amounts: static permittivity −31 to +145% (8 values).", "For ZrO2 and its alloys alone, the sizes were off by these amounts: static permittivity −11 to +27% (6 values); optical permittivity +9% (1 value).", "Laboratories differ by up to about half on these permittivities. Stiffnesses, piezoelectric constants, strained films and uncompensated vacancies weren't checked against measurements.", "Against denser k-meshes, in one or two doped cells, the semilocal permittivities, stiffnesses and e33 moved by 0.2% at most, and the shears' e by under 2%, but the one k-point splits tetragonal HfO2's two equal principal values by up to 6%.", "In 16 polar cells VASP, along our DFT code's patterns of shifts, differed on average by 2.9% in the ions' part of ε33, 3.7% in e33 and 0.6% in C33.", "In 3 doped hafnias, the standard deviation between two or three quasi-random arrangements was 0 to 2% in the monoclinic phase's mean static permittivity, 1 to 5% in the polar one's, 18 to 39% in the tetragonal one's and 7 to 43% in e33.", "In 5 doped zirconias, the standard deviation between two or three quasi-random arrangements was 0 to 1% in the monoclinic phase's mean static permittivity, 1 to 10% in the polar one's, 2 to 7% in the tetragonal one's and 3 to 32% in e33."], "doubts": ["Some of these results are doubtful; see the notes after them."], "phases": {"polar orthorhombic (Pca2₁)": {"mean_static_permittivity": {"r²SCAN+rVV10": 27.3, "r²SCAN": 28.0, "PBEsol": 28.9, "LDA": 29.1}, "static_permittivity_normal_to_the_film": {"r²SCAN+rVV10": 37.7, "r²SCAN": 38.8, "PBEsol": 39.4, "LDA": 40.6}, "static_permittivity_11_22_33": {"r²SCAN+rVV10": [20.3, 23.8, 37.7], "r²SCAN": [20.8, 24.4, 38.8], "PBEsol": [21.6, 25.7, 39.4], "LDA": [20.8, 25.8, 40.6]}, "mean_optical_permittivity": {"r²SCAN+rVV10": 4.83, "r²SCAN": 4.81, "PBEsol": 5.25, "LDA": 5.27}, "e33_C_per_m2": {"r²SCAN+rVV10": 0.85, "r²SCAN": 1.27, "PBEsol": 0.86, "LDA": 0.76}, "e31_C_per_m2": {"r²SCAN+rVV10": 1.77, "r²SCAN": 2.04, "PBEsol": 1.78, "LDA": 2.57}, "e32_C_per_m2": {"r²SCAN+rVV10": -1.5, "r²SCAN": -1.48, "PBEsol": -1.43, "LDA": -1.11}, "e15_C_per_m2": {"r²SCAN+rVV10": 0.5, "r²SCAN": 0.48, "PBEsol": 0.5, "LDA": 0.58}, "e24_C_per_m2": {"r²SCAN+rVV10": 1.12, "r²SCAN": 1.11, "PBEsol": 1.18, "LDA": 1.27}, "d33f_pm_per_V": {"r²SCAN+rVV10": 2.14, "r²SCAN": 2.93, "PBEsol": 2.3, "LDA": 1.74}, "C11_C22_C33_GPa": {"r²SCAN+rVV10": [388, 433, 444], "r²SCAN": [352, 426, 428], "PBEsol": [370, 414, 425], "LDA": [395, 457, 469]}, "C23_C13_C12_GPa": {"r²SCAN+rVV10": [162, 117, 194], "r²SCAN": [158, 95, 187], "PBEsol": [157, 115, 186], "LDA": [169, 134, 196]}, "C44_C55_C66_GPa": {"r²SCAN+rVV10": [68, 62, 106], "r²SCAN": [69, 60, 104], "PBEsol": [62, 58, 100], "LDA": [66, 65, 100]}, "gap_eV": {"r²SCAN+rVV10": 4.14, "r²SCAN": 4.16, "PBEsol": 3.66, "LDA": 3.66, "HSE06": 5.3}, "lattice_constants_A": {"r²SCAN+rVV10": [5.111, 4.943, 5.143], "r²SCAN": [5.13, 4.953, 5.155], "PBEsol": [5.105, 4.937, 5.136], "LDA": [5.039, 4.906, 5.098]}, "what_explains_them_in_r²SCAN+rVV10": {"angles_deg": [89.7, 89.7, 90.0], "volume_per_cation_site_A3": 32.49, "density_g_per_cm3": 7.903, "by_element": {"Sc": {"coordination": 6.3, "bond_A": 2.121, "bader_charge_e": 2.12, "mean_born_charge_e": 3.93, "shift_against_O_pm_per_MV_per_cm": 1.57, "shift_against_O_pm_per_percent_of_strain": 0.38}, "Hf": {"coordination": 6.7, "bond_A": 2.111, "bader_charge_e": 2.72, "mean_born_charge_e": 5.19, "shift_against_O_pm_per_MV_per_cm": 1.12, "shift_against_O_pm_per_percent_of_strain": 0.01}, "Zr": {"coordination": 6.6, "bond_A": 2.13, "bader_charge_e": 2.68, "mean_born_charge_e": 5.32, "shift_against_O_pm_per_MV_per_cm": 1.67, "shift_against_O_pm_per_percent_of_strain": 0.37}, "O": {"coordination": 3.5, "bond_A": 2.121, "bader_charge_e": -1.36, "mean_born_charge_e": -2.63}}, "mean_stress_in_the_plane_GPa": -9.4, "anions'_mean_polar_shift_A": 0.207, "vacancies'_and_guest_anions'_sites": [{"what": "anion vacancy", "bonded_sites": ["Hf", "Sc", "Zr"], "nearest_dopant_A": 2.0, "nearest_vacancy_A": 5.7}, {"what": "anion vacancy", "bonded_sites": ["Sc", "Zr", "Zr"], "nearest_dopant_A": 2.2, "nearest_vacancy_A": 5.7}], "effective_polar_frequency_per_cm": 277, "ions'_part_of_the_permittivity_33": {"linear": 32.8, "between fields of ±1 MV/cm": 33.0}, "with_the_ions_clamped": {"e33_C_per_m2": 0.52, "C33_GPa": 480}, "ions'_part_of_e33_C_per_m2": {"linear": 0.33, "between strains of ±0.5%": 0.33}}}, "tetragonal (P4₂/nmc)": {"orientation": "It has its fourfold axis along the film's normal.", "mean_static_permittivity": {"r²SCAN+rVV10": 38.3, "r²SCAN": 30.2, "PBEsol": 42.0, "LDA": 33.2}, "static_permittivity_normal_to_the_film": {"r²SCAN+rVV10": 19.7, "r²SCAN": 21.0, "PBEsol": 21.1, "LDA": 21.4}, "static_permittivity's_principal_values": {"r²SCAN+rVV10": [19.7, 41.0, 54.1], "r²SCAN": [20.9, 28.1, 41.5], "PBEsol": [21.1, 43.4, 61.6], "LDA": [21.4, 35.2, 43.1]}, "mean_optical_permittivity": {"r²SCAN+rVV10": 4.88, "r²SCAN": 4.81, "PBEsol": 5.31, "LDA": 5.34}, "gap_eV": {"r²SCAN+rVV10": 4.55, "r²SCAN": 4.54, "PBEsol": 4.03, "LDA": 3.98, "HSE06": 5.7}, "lattice_constants_A": {"r²SCAN+rVV10": [5.111, 4.943, 5.156], "r²SCAN": [5.13, 4.953, 5.197], "PBEsol": [5.105, 4.937, 5.143], "LDA": [5.039, 4.906, 5.082]}, "share_of_Hf_and_Zr_with_eight_bonds_of_those_that_vacancies_allow": {"r²SCAN+rVV10": 1.0, "r²SCAN": 0.67, "PBEsol": 1.0, "LDA": 1.0}, "what_explains_them_in_r²SCAN+rVV10": {"angles_deg": [90.3, 90.1, 90.0], "volume_per_cation_site_A3": 32.57, "density_g_per_cm3": 7.884, "by_element": {"Sc": {"coordination": 6.3, "bond_A": 2.141, "bader_charge_e": 2.12, "mean_born_charge_e": 3.92, "shift_against_O_pm_per_MV_per_cm": 0.58}, "Hf": {"coordination": 6.8, "bond_A": 2.138, "bader_charge_e": 2.73, "mean_born_charge_e": 5.27, "shift_against_O_pm_per_MV_per_cm": 0.57}, "Zr": {"coordination": 6.8, "bond_A": 2.152, "bader_charge_e": 2.69, "mean_born_charge_e": 5.37, "shift_against_O_pm_per_MV_per_cm": 0.53}, "O": {"coordination": 3.5, "bond_A": 2.144, "bader_charge_e": -1.36, "mean_born_charge_e": -2.66}}, "mean_stress_in_the_plane_GPa": -3.7, "anions'_mean_tetragonal_shift_along_a_b_c_A": [0.0, 0.01, 0.21], "vacancies'_and_guest_anions'_sites": [{"what": "anion vacancy", "bonded_sites": ["Hf", "Hf", "Sc", "Zr"], "nearest_dopant_A": 2.1, "nearest_vacancy_A": 5.6}, {"what": "anion vacancy", "bonded_sites": ["Hf", "Sc", "Sc", "Zr"], "nearest_dopant_A": 2.0, "nearest_vacancy_A": 5.6}], "effective_polar_frequency_per_cm": 227, "ions'_part_of_the_permittivity_33": {"linear": 15.0, "between fields of ±1 MV/cm": 15.0}}}, "monoclinic (P2₁/c)": {"orientation": "It has its long axis (when stress-free) along the film's normal and its twofold axis in the film's plane.", "mean_static_permittivity": {"r²SCAN+rVV10": 16.9, "r²SCAN": 17.3, "PBEsol": 17.8, "LDA": 16.9}, "static_permittivity_normal_to_the_film": {"r²SCAN+rVV10": 15.3, "r²SCAN": 15.6, "PBEsol": 15.9, "LDA": 15.1}, "static_permittivity's_principal_values": {"r²SCAN+rVV10": [14.9, 17.8, 18.2], "r²SCAN": [15.0, 18.3, 18.5], "PBEsol": [15.5, 18.7, 19.1], "LDA": [14.9, 17.6, 18.2]}, "mean_optical_permittivity": {"r²SCAN+rVV10": 4.67, "r²SCAN": 4.63, "PBEsol": 5.06, "LDA": 5.07}, "gap_eV": {"r²SCAN+rVV10": 3.96, "r²SCAN": 4.0, "PBEsol": 3.55, "LDA": 3.5, "HSE06": 5.1}, "lattice_constants_A": {"r²SCAN+rVV10": [5.111, 4.943, 5.362], "r²SCAN": [5.13, 4.953, 5.386], "PBEsol": [5.105, 4.937, 5.365], "LDA": [5.039, 4.906, 5.328]}, "what_explains_them_in_r²SCAN+rVV10": {"angles_deg": [98.0, 90.0, 90.0], "volume_per_cation_site_A3": 33.54, "density_g_per_cm3": 7.655, "by_element": {"Sc": {"coordination": 6.1, "bond_A": 2.099, "bader_charge_e": 2.1, "mean_born_charge_e": 3.9, "shift_against_O_pm_per_MV_per_cm": 0.5}, "Hf": {"coordination": 6.5, "bond_A": 2.099, "bader_charge_e": 2.71, "mean_born_charge_e": 5.13, "shift_against_O_pm_per_MV_per_cm": 0.4}, "Zr": {"coordination": 6.5, "bond_A": 2.115, "bader_charge_e": 2.67, "mean_born_charge_e": 5.19, "shift_against_O_pm_per_MV_per_cm": 0.43}, "O": {"coordination": 3.4, "bond_A": 2.106, "bader_charge_e": -1.35, "mean_born_charge_e": -2.58}}, "mean_stress_in_the_plane_GPa": -10.3, "vacancies'_and_guest_anions'_sites": [{"what": "anion vacancy", "bonded_sites": ["Hf", "Sc", "Zr"], "nearest_dopant_A": 2.0, "nearest_vacancy_A": 3.9}, {"what": "anion vacancy", "bonded_sites": ["Hf", "Hf", "Sc"], "nearest_dopant_A": 2.0, "nearest_vacancy_A": 3.9}], "effective_polar_frequency_per_cm": 369, "ions'_part_of_the_permittivity_33": {"linear": 10.7, "between fields of ±1 MV/cm": 10.8}}}}, "changes": {"from": "Hf0.5Zr0.5O2 with Sc on 12.5% of the cation sites and compensating vacancies on 3.12% of the O sites, as a (001) film at 0% biaxial strain", "the polar phase's static permittivity normal to the film": {"r²SCAN+rVV10": 0.4, "r²SCAN": 4.6, "PBEsol": 2.7, "LDA": 3.9, "methods_agree_on_the_sign": "too close to tell", "note": "In at least one method the other case's polar cell is far from its pure phase."}, "the polar phase's e33, in C/m²": {"r²SCAN+rVV10": 1.31, "r²SCAN": 1.84, "PBEsol": 1.46, "LDA": 0.83, "methods_agree_on_the_sign": "yes", "note": "In at least one method the other case's polar cell is far from its pure phase."}, "the polar phase's d33 with its plane clamped, in pm/V": {"r²SCAN+rVV10": 3.16, "r²SCAN": 4.31, "PBEsol": 3.77, "LDA": 1.91, "methods_agree_on_the_sign": "yes", "note": "In at least one method the other case's polar cell is far from its pure phase."}, "the monoclinic phase's static permittivity normal to the film, with its long axis (when stress-free) along the film's normal and its twofold axis in the film's plane": {"r²SCAN+rVV10": -0.3, "r²SCAN": -0.4, "PBEsol": -0.4, "LDA": -0.3, "methods_agree_on_the_sign": "yes"}}, "r²SCAN+rVV10_structure_of_the_polar_phase": {"cell_A": [[10.223, 0.0, 0.0], [0.0, 9.886, 0.0], [0.063, 0.059, 10.286]], "fractional_positions": {"Sc": "0.9794 0.9974 0.0030; 0.7655 0.4887 0.7308; 0.4873 0.4873 0.5048; 0.5142 0.2682 0.2682", "Hf": "0.9828 0.9894 0.5062; 0.0175 0.7632 0.2561; 0.9878 0.4933 0.4973; 0.0158 0.2637 0.7539; 0.7327 0.7541 0.4997; 0.7354 0.2590 0.5030; 0.4892 0.7481 0.7247; 0.5151 0.7551 0.2458; 0.4899 0.4817 0.0089; 0.5150 0.2611 0.7563; 0.2716 0.9929 0.2464; 0.2299 0.7593 0.0038; 0.2334 0.7599 0.4996; 0.2350 0.2579 0.0091", "Zr": "0.0063 0.7607 0.7565; 0.9893 0.4995 0.0018; 0.0168 0.2540 0.2508; 0.7492 0.9938 0.7489; 0.7645 0.9917 0.2566; 0.7494 0.7586 0.0054; 0.7644 0.4856 0.2520; 0.7621 0.2607 0.9849; 0.4844 0.9746 0.9735; 0.4892 0.0012 0.4913; 0.2526 0.9978 0.7443; 0.2703 0.4893 0.7586; 0.2698 0.4904 0.2546; 0.2345 0.2620 0.5028", "O": "0.8567 0.8820 0.8786; 0.8739 0.8547 0.6305; 0.8702 0.8525 0.3815; 0.8813 0.8542 0.1301; 0.8735 0.6317 0.8435; 0.8281 0.5923 0.5678; 0.9336 0.5890 0.3213; 0.8185 0.5877 0.0812; 0.8771 0.3785 0.8671; 0.8853 0.3554 0.6220; 0.8682 0.3505 0.3737; 0.8935 0.3592 0.1200; 0.8963 0.1264 0.8429; 0.8222 0.0926 0.5853; 0.9308 0.0908 0.3364; 0.8169 0.1054 0.0983; 0.6120 0.8362 0.8607; 0.6253 0.8868 0.6185; 0.6154 0.8854 0.3705; 0.6315 0.9069 0.1130; 0.5928 0.6356 0.6016; 0.6833 0.6569 0.3249; 0.5796 0.6478 0.0778; 0.6263 0.3932 0.8747; 0.6327 0.3798 0.6289; 0.6222 0.3970 0.3817; 0.6365 0.3588 0.1227; 0.6408 0.1203 0.8874; 0.5813 0.1426 0.6037; 0.6708 0.1461 0.3471; 0.3544 0.8517 0.8651; 0.3770 0.8645 0.6123; 0.3665 0.8538 0.3668; 0.3849 0.8486 0.1146; 0.4408 0.5874 0.8362; 0.3356 0.6115 0.6003; 0.4326 0.5946 0.3294; 0.3214 0.5899 0.0740; 0.3725 0.3488 0.8835; 0.3814 0.3525 0.6350; 0.3690 0.3589 0.3850; 0.3855 0.3515 0.1331; 0.4235 0.0830 0.8075; 0.3192 0.0934 0.5647; 0.4338 0.0916 0.3180; 0.3474 0.0949 0.0669; 0.1073 0.8950 0.8751; 0.1269 0.8908 0.6242; 0.1196 0.8989 0.3779; 0.1368 0.8953 0.1280; 0.1615 0.6463 0.8376; 0.0722 0.6563 0.5802; 0.1801 0.6568 0.3315; 0.0665 0.6638 0.0819; 0.1213 0.3922 0.8793; 0.1341 0.4001 0.6279; 0.1178 0.3922 0.3754; 0.1363 0.3984 0.1261; 0.1743 0.1576 0.8331; 0.0716 0.1525 0.5881; 0.1856 0.1589 0.3223; 0.0779 0.1541 0.0804"}}, "notes_on_the_results": {"doubts": ["In every method the polar cell lies 25 to 36% of the way from the pure phase to the tetragonal phase, so its piezoelectric constants can be far from an undistorted one's.", "The methods disagree widely on the polar phase's e33, in C/m²: from 0.76 to 1.27.", "In r²SCAN the tetragonal cell has distorted with the cell's own period, and only 67% of the Hf and Zr that could have eight bonds keep them. That can halve its permittivity. The other methods are in a less distorted form."]}, "run_times": ["one phase's search with PET-MAD, and its r²SCAN+rVV10 relaxations in our DFT code, 3 runs (94 atoms): 1,087 to 1,525 s each on 4 vCPUs (AMD EPYC).", "one phase's search with PET-MAD, and its r²SCAN+rVV10 relaxations in our DFT code, 3 runs (94 atoms): 1,831 to 2,812 s each on 8 vCPUs (AMD EPYC).", "one phase's r²SCAN+rVV10 relaxations in our DFT code as a clamped film, with starts and steps from PET-MAD, 3 runs (94 atoms): 196 to 714 s each on 8 vCPUs (AMD EPYC).", "r²SCAN+rVV10 relaxations and responses to fields and strains, for 3 phases, in our DFT code (94 atoms): 5,248 s on 16 vCPUs (Intel Xeon).", "the phases relaxed again in r²SCAN, in our DFT code, with steps from PET-MAD (94 atoms): 592 s on 8 vCPUs (Intel Xeon).", "r²SCAN relaxations and responses to fields and strains, for 3 phases, in our DFT code (94 atoms): 1,745 s on 16 vCPUs (AMD EPYC).", "the phases relaxed again in PBEsol, in our DFT code, with steps from PET-MAD (94 atoms): 169 s on 8 vCPUs (Intel Xeon).", "PBEsol relaxations and responses to fields and strains, for 3 phases, in our DFT code (94 atoms): 1,616 s on 16 vCPUs (Intel Xeon).", "the phases relaxed again in LDA, in our DFT code, with steps from PET-MAD (94 atoms): 305 s on 8 vCPUs (Intel Xeon).", "LDA relaxations and responses to fields and strains, for 3 phases, in our DFT code (94 atoms): 807 s on 16 vCPUs (AMD EPYC).", "HSE06 single points in our DFT code, with a search for lower electronic states (94 atoms): 28 s on one H100."]}